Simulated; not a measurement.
{"formula": "MgMnGe", "space_group": "P4/nmm", "property": "plasma frequency and Fermi velocity", "method": {"name": "r²SCAN", "program": "The DFT code and BoltzTraP2 26.3.1", "known_error": "In our tests on 28 metals, its plasma frequencies missed the measured ones by 13% in the median and were mostly too high, most of all in the magnets Fe and FeSn, at 1.7 and 2.6 times the measured."}, "notes": ["BoltzTraP2 interpolated the bands from 450 irreducible k-points. The sums over the Fermi surface are at 300 K, without spin–orbit coupling. The plasma frequency is Drude's, unscreened. All electrons are taken to have one mean free path λ, which isn't calculated. Correlations that make electrons heavier are left out.", "These are the figures of the magnetic order that is given, and can change much with that order.", "The remaining notes are on the crystal's structure and ground state.", "r²SCAN can give a metal moments that are too large, or that the real one lacks, and can choose the wrong order.", "r²SCAN's large moments on Mn made several metals' volumes over 5% too large in our tests."], "values": {"plasma_frequency_eV": 1.87, "rms_fermi_velocity_1e5_m_per_s": 2.85, "resistivity_times_mean_free_path_1e-16_ohm_m2": 42.4, "lowest_plasma_frequency_eV": 1.73, "highest_plasma_frequency_eV": 1.94, "resistivity_times_mean_free_path_along_best_axis_1e-16_ohm_m2": 42.2, "resistivity_times_mean_free_path_along_worst_axis_1e-16_ohm_m2": 43.0}, "structure": {"origin_choice": 2, "cell": {"a": 4.012, "c": 6.538}, "sites": [["Mg", "2c", 0.25, 0.25, 0.3377], ["Mn", "2a", 0.75, 0.25, 0], ["Ge", "2c", 0.25, 0.25, 0.7557]], "relaxed_in": "r²SCAN", "starting_structure": "a measured one from the Crystallography Open Database"}, "ground_state": {"method": "r²SCAN", "program": "dft", "energy_above_hull_meV_per_atom": 0, "magnetic_order": "antiferromagnetic"}, "notes_on_the_results": {"notes": ["The plasma frequency is 1.94 eV in the ab plane and 1.73 along c, with a root mean square of 1.87.", "The resistivity times λ is 42.2 × 10⁻¹⁶ Ω m² in the ab plane and 43.0 along c, with a harmonic mean of 42.4."]}, "run_times": {"this_property": ["r²SCAN single point with band energies (6 atoms, 810 k-points, bands at 75 k-points, spin-polarised): 33 s on 4 vCPUs (AMD EPYC).", "r²SCAN single point with band energies, 4 runs (6 atoms, 810 k-points, spin-polarised): from 20 s (bands at 180 k-points) to 32 s (bands at 320 k-points) on 16 vCPUs (AMD EPYC), summing to 97 s.", "BoltzTraP2, band interpolation and Boltzmann transport, 3 runs (6 atoms, 10 bands): from 5 s (75 irreducible k-points) to 5 s (450 irreducible k-points) on 4 vCPUs (Intel Xeon), summing to 15 s.", "Together these used 29 vCPU-minutes."]}}